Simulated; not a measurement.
{"formula": "Zn2SiO4", "space_group": "Pnma", "property": "refractive index and optical absorption", "method": {"name": "r²SCAN by independent particles, moved to HSE06's gap, without excitons, local fields, phonons or spin–orbit coupling", "program": "dft", "known_error": "In our tests on 54 crystals with direct gaps over 1.2 eV, it missed the refractive index measured below the gap by 3% on average, while Abbe numbers were about a quarter too high, and absorption near the edge was often only half the measured."}, "notes": ["The remaining notes are on the crystal's structure and ground state.", "A crystal with this formula and space group has been made, but this one began from another, predicted structure, and needn't have the same arrangement of atoms.", "The gap in r²SCAN is typically 20 to 30% too narrow, by our tests."], "caution": "The crystal's structure or ground state is in some doubt; see the notes after the results.", "structure": {"cell": {"a": 10.255, "b": 6.011, "c": 4.787}, "sites": [["Zn", "4a", 0, 0, 0], ["Zn", "4c", 0.2199, 0.25, 0.4844], ["Si", "4c", 0.404, 0.25, 0.9265], ["O", "4c", 0.0518, 0.25, 0.7176], ["O", "4c", 0.4071, 0.25, 0.265], ["O", "8d", 0.1646, 0.5328, 0.2803]], "relaxed_in": "r²SCAN", "starting_structure": "a calculated one from the Materials Project"}, "values": {"refractive_index_at_long_wavelengths": 1.78, "electronic_permittivity": 3.17, "refractive_index_at_589_nm": 1.8, "refractive_index_at_589_nm_by_polarisation": {"along a": 1.78, "along b": 1.8, "along c": 1.81}, "birefringence_at_long_wavelengths": 0.028, "birefringence_at_589_nm": 0.029, "abbe_number": 57, "onset_of_direct_absorption_at_1_per_μm_eV": 5.63, "onset_above_band_gap_eV": 0.95, "onset_of_direct_absorption_at_10_per_μm_eV": 6.44, "direct_absorption_at_589_nm_per_μm": 0, "efficiency_of_an_ideal_solar_cell_0.5_μm_thick_by_direct_absorption_percent": 0.0}, "measured": ["Measured on Zn2SiO4 (willemite, R-3): refractive index 1.691 (at 589 nm).", "Measured on Zn2SiO4 (R-3): refractive index 1.691 (powder, at 589 nm, in the basal plane, grain immersion in white light).", "Measured on Zn2SiO4 (willemite, R-3): refractive index 1.719 (single crystal, at 589 nm, along c, approximate).", "Measured on Zn2SiO4 (willemite, R-3): refractive index 1.69 (at 589 nm, single value).", "Measured on Zn2SiO4 (willemite): refractive index 1.691 (single crystal, at 589 nm, in the basal plane, natural crystal, 1.33% impurities).", "Measured on Zn2SiO4 (willemite): refractive index 1.719 (single crystal, at 589 nm, along c, natural crystal, 1.33% impurities).", "Measured on Zn2SiO4 (willemite, R-3): refractive index 1.69 (at 589 nm, single value listed).", "Measured on Zn2SiO4 (willemite, R-3): refractive index 1.719 (single crystal, at 589 nm, along c).", "Measured on Zn2SiO4 (willemite, R-3): size of the birefringence 0.03 (at 589 nm).", "Measured on Zn2SiO4 (rhombohedral, R-3): size of the birefringence 0.02.", "Measured on Zn2SiO4 (β): size of the birefringence 0.009 (at 589 nm)."], "ground_state": {"method": "r²SCAN", "program": "dft", "energy_above_hull_meV_per_atom": 63, "magnetic_order": "none"}, "notes_on_the_results": {"notes": ["Every transition is moved up by 1.24 eV, which makes the least direct gap 4.68 eV, as in HSE06. That is also its band gap.", "The transition across r²SCAN's least direct gap, at Γ, is forbidden or nearly so: its Kane energy 2|p|²/m is under 0.01 eV. The first transition at that point whose mean Kane energy is 1 eV or more lies 0.94 eV higher.", "Direct absorption that is under 1 per μm, but can still matter in a thick piece, begins at the least direct gap of 4.68 eV.", "Some polarisation reaches 1 per μm at 5.60 eV, and at 5.81 eV all of them do, a spread of 0.21 eV. By axis, it is first reached at 5.60 eV along a, 5.66 eV along b and 5.81 eV along c.", "Up to 12 eV, the mean ε₂, smoothed by 0.1 eV, has a peak of 3.1 at 10.4 eV.", "The onsets share the error of HSE06's gap. In our tests on crystals other than halides to which it gave 4 to 6 eV, HSE06 missed 14 measured band gaps by 0.4 eV on average, nearly always too narrow, and 28 edges of absorption by as much, either way.", "The remaining notes are on the crystal's structure and ground state.", "The crystal lies 63 meV per atom above another structure of this formula, a measured one (COD 9007627) in space group R-3."]}, "run_times": {"this_property": ["HSE06 single point with band energies (28 atoms, 16 k-points, bands at 4 k-points): 17 s on 16 vCPUs (Intel Xeon).", "r²SCAN single point with independent-particle optics (28 atoms, 60 k-points, 30-point k-mesh for the optics, 175 bands, k·p interpolation between the k-points): 2.7 min on 4 vCPUs (Intel Xeon).", "r²SCAN single point with independent-particle optics (28 atoms, 60 k-points, 1 k-point for the optics, 41 empty bands): 33 s on 4 vCPUs (Intel Xeon).", "Together these used 18 vCPU-minutes."]}}